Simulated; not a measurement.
{"formula": "TbRhZn", "space_group": "Pnma", "property": "electric field gradients and quadrupole couplings", "method": {"name": "r²SCAN", "program": "our DFT code", "known_error": "In our tests on 74 crystals, 83 quadrupole couplings of various elements lay typically 10% from the measured ones, and within 25% four times in five, though small ones can be far off."}, "notes": ["The gradients are for atoms at rest. Vzz is the tensor's principal value of largest size. A coupling is the size of eQVzz/h, for the isotope's tabulated quadrupole moment Q (Stone, IAEA, INDC(NDS)-0833, 2021).", "In our tests on five metals of lanthanides with 4f in the core, each relaxed in both codes, our DFT code's and VASP's gradients at atoms other than the lanthanide and Pt differed by up to a quarter, and small ones and their asymmetries by more.", "Any hyperfine field from the 4f moments of Tb is left out.", "The remaining notes are on the crystal's structure and ground state.", "Tb is calculated as trivalent, with its 4f electrons held in the core, so their moment and levels are left out. Its PAW file is pslibrary's, regenerated with an added f projector that was set by agreement with VASP."], "caution": "Some of these results are doubtful; see the notes after them.", "structure": {"cell": {"a": 6.931, "b": 4.003, "c": 8.06}, "sites": [["Tb", "4c", 0.0392, 0.25, 0.1851], ["Rh", "4c", 0.2561, 0.25, 0.8779], ["Zn", "4c", 0.1356, 0.25, 0.5636]], "relaxed_in": "r²SCAN", "starting_structure": "a calculated one from the Materials Project"}, "values": {"sites": {"Tb": {"Vzz_1e21_V_per_m2": null}, "Rh": {"Vzz_1e21_V_per_m2": -8.04, "asymmetry": 0.77}, "Zn": {"Vzz_1e21_V_per_m2": -2.35, "asymmetry": 0.37, "Vzz_axis": "at 52° to its shortest bond (to Rh)", "isotope": "67Zn", "quadrupole_coupling_size_MHz": 6.94, "highest_NQR_line_MHz": 2.03}}}, "ground_state": {"method": "r²SCAN", "program": "our DFT code", "energy_above_hull_meV_per_atom": 0, "magnetic_order_without_4f_moments": "none"}, "notes_on_the_results": {"notes": ["In 10²¹ V/m², Vzz comes out as +5.9 (asymmetry 0.12) at Tb. That isn't given as a value, since the 4f electrons are frozen as a round shell, which leaves out their own gradient.", "At Rh, a coarser mesh of k-points may change the gradient by up to a quarter, or by 0.04 × 10²¹ V/m² where it is small."]}, "run_times": {"this_property": ["Our DFT code, r²SCAN single point with electric field gradients (12 atoms, 840 k-points): 20 s on 16 vCPUs (AMD EPYC).", "Our DFT code, r²SCAN single point with electric field gradients (12 atoms, 360 k-points): 36 s on 4 vCPUs (AMD EPYC).", "Together these used 7.7 vCPU-minutes."]}}